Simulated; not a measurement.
{"formula": "VRh2Cu", "space_group": "Fm-3m", "property": "Bader charges", "method": {"name": "r²SCAN, with Bader's analysis of the density", "program": "our DFT code", "known_error": "In our tests on over 100 crystals, our DFT code's and VASP's mean charges of an element differed by 0.01 e in the median, and by about 0.3 e at most, in perchlorates, where our DFT code's match a calculation with all the electrons."}, "notes": ["A Bader charge is not an oxidation state: in a salt it's usually smaller, and in an alloy it also counts how the atoms share the space.", "Our own script averages the atoms' charges, and gives any maximum of the density on a bond between two like atoms of a non-metal or metalloid to those atoms.", "Electrons between the atoms, as in an electride, count as an atom's unless the density has a maximum there."], "structure": {"cell": {"a": 5.918}, "sites": [["V", "4a", 0, 0, 0], ["Rh", "8c", 0.25, 0.25, 0.25], ["Cu", "4b", 0.5, 0.5, 0.5]], "relaxed_in": "r²SCAN", "starting_structure": "a calculated one from the Alexandria database"}, "values": {"mean_charges_e": {"V": 1.29, "Rh": -0.67, "Cu": 0.06}, "mean_basin_volumes_Å3": {"V": 9.1, "Rh": 16.1, "Cu": 10.6}}, "ground_state": {"method": "r²SCAN", "program": "our DFT code", "energy_above_hull_meV_per_atom": 6, "magnetic_order": "none"}, "notes_on_the_results": {"notes": ["The remaining notes are on the crystal's structure and ground state.", "The crystal lies 6 meV per atom above another structure of this formula, one from Alexandria in space group Pmmn."]}, "run_times": {"this_property": ["Our DFT code, r²SCAN single point with Bader charges (4 atoms, 16×16×16 k-mesh): 11 s on 4 vCPUs (AMD EPYC)."]}}